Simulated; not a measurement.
{"material": "amorphous SiO₂/largely crystalline HfO₂ with an oxide layer of 75% Dy and 25% Zr", "family": "dipole layers between amorphous silica and largely crystalline hafnia", "design": {"dopant": "Dy", "codopant": "Zr", "share": 25}, "added_cations_1e14_per_cm2": {"Dy": 5.44, "Zr": 1.81}, "method": "Learned potentials made this structure. NEP89 quenched the two films, and PET-MAD relaxed them, and then, with every mass set to 25 u, melted the middle of the stack at 5000 K, held it at 3200 K for 4.5 ps, cooled it to 1400 K in 9 ps and then to 100 K, and relaxed it. r²SCAN in our DFT code at 500 eV (PAW, Γ point, dipole correction) then relaxed it for up to 12 steps, towards 0.12 eV/Å. Atoms tagged 0 stayed where the potentials put them, and those tagged 2 moved as one body. The undoped stacks' and crystalline oxides' values were calculated beforehand in our DFT code, with the same PAW files. A threshold shift is the vacuum step of a blank, which is the same stack with a layer of HfO₂, less this stack's. The learned potential is poor for open 4f shells, so it melted Y in place of Dy, and only the DFT relaxation tells the two apart. There Dy is trivalent, with its 4f electrons held in the core, so their levels are left out of the gap.", "check_against_measurements": "This method missed its check: for six elements, differences between mean shifts were 0.32 V off, where 0.25 was allowed and predicting no change gives 0.44. That supports a large change's direction, and not its size. The other quantities are unchecked. Measured with Dy alone, in other stacks: about −0.25 V from a 1 nm cap, of which an unknown share reached the interface (Van Elshocht et al., Journal of Vacuum Science and Technology B 27, 209, 2009). No measured shift was compared for Zr.", "limits": "There is no silicon channel, gate metal or fixed charge, and the layer was put at the interface by hand. The potentials have no explicit long-range electrostatics. PET-MAD's energies favour large dipoles more than r²SCAN's do, so it probably exaggerates differences between layers. The slab's free faces can set its gap. The melt's height is fixed by an assumed volume for each oxide, which the added thickness mostly repeats.", "note": "This is one small glass. Its step scatters from glass to glass by 0.6 to 1.2 V, depending on the layer, so only the mean of many is a prediction. A state's shares are as our DFT code divides it among the atoms, and another division would give other shares.", "caution": "Some of these results are doubtful; see the notes after them.", "zero_of_the_shifts": "The blank only adds HfO₂ to HfO₂, which should shift nothing, yet its vacuum step lies 0.26 ± 0.05 V from that of the stack with no layer, for an unknown cause. So the zero of these shifts is unsure by about that much, and those from the blank were mostly more negative than the measured ones.", "threshold_shift_of_all_cells_V": {"mean": -0.361, "standard_error": 0.074, "cells": 127, "mean_from_the_stack_with_no_layer": -0.1}, "r2SCAN": {"vacuum_step_hafnia_less_silica_eV": -0.437, "slab_gap_eV": 4.106, "highest_filled_state_shares": {"O": 0.95, "Si": 0.0, "Hf": 0.04, "Dy": 0.0, "Zr": 0.0}, "lowest_empty_state_shares": {"O": 0.67, "Si": 0.2, "Hf": 0.04, "Dy": 0.09, "Zr": 0.0}, "threshold_shift_V": -1.258, "largest_force_left_eV_per_angstrom": 0.083, "dopants": {"Dy": {"effective_coordination_number": 4.57, "oxygen_bond_angstrom": 2.225, "share_of_its_oxygens_on_Si": 0.69, "share_of_its_oxygens_on_Hf": 0.38}, "Zr": {"effective_coordination_number": 6.32, "oxygen_bond_angstrom": 2.122, "share_of_its_oxygens_on_Si": 0.5, "share_of_its_oxygens_on_Hf": 0.79}}, "Si_O_Si_bridges": 38, "oxygens_on_one_Si": 21, "O_O_bonds": 0}, "structure_from_the_learned_potentials": {"cell_angstrom": [10.5, 10.5, 29.0], "elements": "O O O O O Si Si O O O O O O O Si O O Si O O O Si Si Si Si O O Si O O O Si O Si O O O O O O O Si O O O Si O Si O O Si Si O O Si O Si O O Si Si O O O Si O Si O O Si O Si O O O O Hf Hf O Hf Hf O O O O O O O O Hf O O Hf Hf O Hf O Hf Hf O O O Hf O Hf Hf O Hf O Hf O O O O Hf O Hf Hf O Hf O Hf O Hf O O O O O O O O O O O O O O O Hf Hf Hf O O O O O O Dy O O Dy Zr Dy O Dy Zr O Dy O O O O Dy O", "tags": "000100001100000111100001011101001111100100100110101111101101001110011110211212212211111222212122211111211222112122121222111211122212112221212112111111111111111111111", "positions_angstrom": [[8.595, 2.858, 5.149], [7.49, 2.323, 7.46], [4.572, 2.184, 7.744], [3.557, 7.883, 11.824], [8.938, 7.068, 8.401], [7.246, 3.088, 6.051], [4.482, 1.883, 6.155], [7.182, 4.684, 6.333], [7.982, 2.583, 15.412], [4.32, 9.908, 10.308], [0.291, 10.341, 7.814], [3.583, 8.041, 5.698], [9.866, 8.601, 6.108], [5.073, 6.066, 6.262], [10.054, 2.414, 5.752], [10.16, 4.434, 11.695], [2.25, 4.809, 15.071], [3.896, 2.525, 9.225], [2.795, 1.206, 9.3], [5.875, 2.416, 5.471], [7.478, 7.368, 6.299], [3.532, 6.531, 6.302], [8.811, 2.454, 8.382], [4.041, 9.495, 11.851], [6.568, 6.095, 6.836], [8.986, 3.797, 9.223], [2.865, 10.333, 12.588], [2.104, 10.481, 14.028], [2.935, 6.519, 7.822], [3.327, 4.094, 9.53], [10.207, 0.818, 5.414], [3.209, 9.513, 6.285], [1.006, 7.025, 15.817], [6.648, 9.894, 13.662], [9.198, 7.875, 14.0], [10.153, 2.426, 13.598], [8.894, 1.162, 9.32], [2.65, 5.409, 5.488], [6.499, 6.269, 8.457], [5.059, 2.311, 10.317], [4.184, 0.282, 5.91], [2.167, 3.931, 6.029], [1.869, 6.247, 10.03], [8.343, 9.506, 7.926], [10.048, 2.59, 7.362], [7.679, 6.825, 9.537], [6.546, 0.387, 14.95], [9.527, 10.202, 8.824], [7.974, 5.567, 10.656], [0.786, 3.398, 5.325], [9.393, 3.612, 12.955], [3.503, 8.673, 16.252], [9.87, 9.506, 10.2], [1.982, 9.019, 10.083], [2.065, 7.632, 10.94], [2.064, 4.099, 7.663], [3.008, 10.073, 9.319], [3.958, 7.201, 15.655], [1.741, 9.798, 5.69], [8.871, 4.242, 10.725], [8.673, 8.107, 7.132], [3.147, 9.31, 7.887], [2.384, 9.639, 19.887], [5.381, 10.09, 12.587], [6.049, 6.122, 18.774], [3.262, 2.797, 5.624], [2.335, 5.307, 8.734], [7.426, 7.853, 10.743], [6.627, 5.897, 14.727], [6.477, 2.044, 14.998], [1.061, 7.577, 12.204], [0.245, 10.005, 6.224], [3.851, 2.702, 23.784], [4.926, 2.66, 20.16], [2.566, 4.073, 17.782], [1.409, 2.701, 23.844], [8.741, 0.894, 19.694], [2.558, 4.45, 23.419], [9.058, 7.95, 21.83], [0.898, 9.788, 18.346], [10.47, 6.2, 22.32], [9.099, 9.705, 23.78], [6.66, 5.948, 17.157], [2.595, 6.281, 19.526], [4.972, 9.709, 20.028], [5.38, 7.64, 18.299], [0.074, 9.783, 16.329], [9.098, 2.705, 23.783], [6.657, 2.702, 23.837], [2.557, 0.95, 23.418], [6.338, 0.953, 22.019], [0.666, 3.033, 16.416], [7.804, 4.452, 23.411], [0.968, 2.661, 18.567], [1.409, 9.699, 23.843], [10.472, 2.702, 22.314], [9.061, 0.958, 21.826], [0.884, 5.121, 16.658], [3.527, 0.95, 19.707], [7.671, 9.465, 19.607], [8.674, 4.747, 13.831], [7.391, 0.939, 18.093], [2.558, 7.949, 23.42], [4.903, 1.011, 18.224], [8.982, 7.853, 19.738], [5.22, 6.203, 22.31], [6.334, 4.453, 22.02], [7.805, 7.951, 23.412], [6.505, 8.342, 14.034], [3.536, 4.517, 19.687], [3.81, 0.953, 21.832], [10.141, 1.03, 18.215], [6.658, 6.203, 23.836], [3.851, 9.705, 23.79], [6.134, 9.835, 18.263], [3.809, 7.956, 21.833], [3.603, 7.965, 19.66], [7.807, 0.953, 23.41], [1.086, 0.951, 22.028], [10.473, 9.7, 22.313], [7.69, 8.512, 16.707], [8.94, 4.442, 19.661], [2.414, 2.752, 19.998], [5.22, 2.702, 22.311], [2.67, 8.642, 17.633], [9.993, 6.183, 20.289], [0.056, 4.526, 18.439], [1.084, 4.453, 22.033], [1.411, 6.2, 23.851], [3.854, 6.203, 23.787], [10.189, 9.714, 20.124], [6.659, 9.703, 23.838], [7.565, 6.222, 19.491], [2.173, 1.011, 18.079], [9.056, 4.458, 21.828], [3.807, 4.456, 21.83], [9.099, 6.202, 23.791], [10.154, 2.678, 20.174], [1.086, 7.946, 22.031], [9.649, 8.026, 16.061], [5.22, 9.703, 22.314], [7.815, 4.668, 15.946], [6.001, 2.452, 13.512], [6.336, 7.953, 22.021], [9.418, 5.755, 16.28], [7.878, 10.398, 12.735], [2.68, 9.179, 14.903], [7.904, 3.882, 17.871], [2.28, 6.808, 14.169], [10.176, 8.029, 18.14], [0.528, 10.346, 13.743], [7.693, 6.669, 12.977], [6.085, 7.473, 15.97], [6.482, 1.602, 11.647], [8.196, 3.114, 11.739], [3.175, 2.985, 15.919], [6.258, 2.67, 18.523], [5.498, 2.743, 16.126], [10.142, 1.363, 15.472], [4.963, 9.356, 16.478], [7.648, 2.66, 20.023], [5.055, 6.262, 20.221], [5.261, 4.619, 18.537], [9.838, 9.27, 12.296], [2.352, 1.306, 14.877]]}, "structure_after_r2SCAN": {"cell_angstrom": [10.5, 10.5, 29.0], "elements": "O O O O O Si Si O O O O O O O Si O O Si O O O Si Si Si Si O O Si O O O Si O Si O O O O O O O Si O O O Si O Si O O Si Si O O Si O Si O O Si Si O O O Si O Si O O Si O Si O O O O Hf Hf O Hf Hf O O O O O O O O Hf O O Hf Hf O Hf O Hf Hf O O O Hf O Hf Hf O Hf O Hf O O O O Hf O Hf Hf O Hf O Hf O Hf O O O O O O O O O O O O O O O Hf Hf Hf O O O O O O Dy O O Dy Zr Dy O Dy Zr O Dy O O O O Dy O", "tags": "000100001100000111100001011101001111100100100110101111101101001110011110211212212211111222212122211111211222112122121222111211122212112221212112111111111111111111111", "positions_angstrom": [[8.595, 2.858, 5.149], [7.49, 2.323, 7.46], [4.572, 2.184, 7.744], [3.268, 7.764, 11.655], [8.938, 7.068, 8.401], [7.246, 3.088, 6.051], [4.482, 1.883, 6.155], [7.182, 4.684, 6.333], [7.496, 2.172, 15.251], [4.108, 9.906, 10.309], [0.291, 10.341, 7.814], [3.583, 8.041, 5.698], [9.866, 8.601, 6.108], [5.073, 6.066, 6.262], [10.054, 2.414, 5.752], [9.89, 4.251, 11.762], [1.614, 4.355, 14.826], [3.811, 2.509, 9.195], [2.666, 1.222, 9.199], [5.875, 2.416, 5.471], [7.478, 7.368, 6.299], [3.532, 6.531, 6.302], [8.811, 2.454, 8.382], [3.692, 9.366, 11.787], [6.568, 6.095, 6.836], [8.983, 3.819, 9.178], [2.459, 10.154, 12.465], [1.554, 10.124, 13.828], [2.935, 6.519, 7.822], [3.309, 4.107, 9.533], [10.207, 0.818, 5.414], [3.209, 9.513, 6.285], [0.369, 6.547, 15.596], [6.234, 9.544, 13.609], [8.736, 7.398, 13.788], [9.692, 2.048, 13.404], [8.912, 1.161, 9.308], [2.65, 5.409, 5.488], [6.499, 6.269, 8.457], [4.916, 2.23, 10.308], [4.184, 0.282, 5.91], [2.167, 3.931, 6.029], [1.665, 6.192, 9.924], [8.343, 9.506, 7.926], [10.048, 2.59, 7.362], [7.684, 6.795, 9.51], [6.074, -0.018, 14.927], [9.527, 10.202, 8.824], [7.826, 5.491, 10.59], [0.786, 3.398, 5.325], [9.01, 3.32, 12.869], [2.845, 8.227, 15.957], [9.804, 9.451, 10.161], [1.802, 8.982, 9.937], [1.799, 7.598, 10.806], [2.064, 4.099, 7.663], [2.849, 10.084, 9.275], [3.301, 6.759, 15.343], [1.741, 9.798, 5.69], [8.685, 4.143, 10.686], [8.673, 8.107, 7.132], [3.147, 9.31, 7.887], [1.606, 9.15, 19.596], [5.009, 9.875, 12.566], [5.282, 5.665, 18.468], [3.262, 2.797, 5.624], [2.335, 5.307, 8.734], [7.472, 7.824, 10.722], [6.036, 5.475, 14.45], [6.005, 1.628, 14.864], [0.716, 7.443, 11.987], [0.245, 10.005, 6.224], [3.024, 2.23, 23.464], [4.126, 2.201, 19.847], [1.882, 3.588, 17.503], [0.582, 2.23, 23.524], [7.976, 0.439, 19.374], [1.732, 3.979, 23.099], [8.232, 7.479, 21.51], [0.158, 9.327, 18.073], [9.643, 5.728, 22.0], [8.272, 9.234, 23.46], [5.913, 5.466, 16.864], [1.817, 5.81, 19.145], [4.183, 9.257, 19.694], [4.636, 7.177, 17.974], [-0.57, 9.289, 16.049], [8.272, 2.233, 23.462], [5.83, 2.231, 23.517], [1.731, 0.479, 23.098], [5.512, 0.481, 21.699], [-0.029, 2.616, 16.16], [6.978, 3.98, 23.091], [0.204, 2.174, 18.276], [0.582, 9.227, 23.523], [9.645, 2.231, 21.994], [8.234, 0.487, 21.506], [0.253, 4.663, 16.462], [2.758, 0.488, 19.392], [6.894, 9.008, 19.285], [8.208, 4.389, 13.741], [6.632, 0.499, 17.798], [1.731, 7.478, 23.1], [4.13, 0.586, 17.891], [8.2, 7.4, 19.426], [4.393, 5.731, 21.99], [5.507, 3.981, 21.7], [6.978, 7.48, 23.092], [6.04, 7.968, 13.84], [2.771, 4.047, 19.386], [2.984, 0.481, 21.512], [9.381, 0.559, 17.876], [5.831, 5.732, 23.516], [3.024, 9.233, 23.47], [5.37, 9.41, 17.968], [2.983, 7.485, 21.513], [2.828, 7.49, 19.326], [6.981, 0.481, 23.09], [0.26, 0.48, 21.708], [9.647, 9.228, 21.993], [7.04, 7.999, 16.465], [8.2, 3.99, 19.364], [1.628, 2.289, 19.709], [4.394, 2.231, 21.991], [2.009, 8.199, 17.33], [9.205, 5.73, 19.97], [-0.625, 4.059, 18.205], [0.258, 3.982, 21.713], [0.584, 5.728, 23.53], [3.027, 5.731, 23.466], [9.394, 9.268, 19.816], [5.832, 9.232, 23.518], [6.785, 5.775, 19.192], [1.413, 0.53, 17.808], [8.229, 3.987, 21.507], [2.98, 3.985, 21.51], [8.272, 5.73, 23.471], [9.353, 2.185, 19.851], [0.26, 7.475, 21.711], [9.008, 7.534, 15.862], [4.393, 9.232, 21.994], [7.188, 4.246, 15.74], [5.636, 2.044, 13.354], [5.509, 7.482, 21.701], [8.748, 5.351, 16.16], [7.508, 10.082, 12.768], [2.034, 8.74, 14.618], [7.191, 3.443, 17.632], [1.597, 6.352, 13.938], [9.507, 7.554, 17.9], [-0.003, 10.013, 13.495], [7.211, 6.289, 12.84], [5.429, 7.019, 15.696], [6.276, 1.29, 11.536], [7.891, 2.966, 11.538], [2.611, 2.607, 15.678], [5.512, 2.224, 18.252], [4.974, 2.371, 15.903], [9.538, 0.899, 15.228], [4.305, 8.918, 16.147], [6.856, 2.187, 19.75], [4.257, 5.807, 19.896], [4.507, 4.159, 18.242], [9.32, 8.856, 12.112], [1.786, 0.88, 14.776]]}, "notes_on_the_results": {"known_limit": "Where our DFT code holds a lanthanide's 4f shell in the core, it uses pslibrary's PAW files with an added f projector. That projector was set by agreement with VASP, so a repeat in VASP isn't wholly independent. "}, "run_times": ["melt and quench of 2 cells with the learned potential PET-MAD, 64 runs (165 atoms): 3,005 to 5,240 s each on 4 vCPUs (AMD EPYC).", "r²SCAN relaxation in our DFT code, 128 runs (165 atoms): 149 to 958 s each on 16 vCPUs (AMD EPYC, Intel Xeon).", "HSE06 single point in our DFT code, 4 runs (165 atoms): 611 to 1,019 s each on 16 vCPUs (AMD EPYC, Intel Xeon)."]}